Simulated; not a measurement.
{"formula": "PdSb2O4", "space_group": "P4/ncc", "property": "Bader charges", "method": {"name": "r²SCAN, with Bader's analysis of the density", "program": "our DFT code", "known_error": "In our tests on over 100 crystals, our DFT code's and VASP's mean charges of an element differed by 0.01 e in the median, and by about 0.3 e at most, in perchlorates, where our DFT code's match a calculation with all the electrons."}, "notes": ["A Bader charge is not an oxidation state: in a salt it's usually smaller, and in an alloy it also counts how the atoms share the space.", "Our own script averages the atoms' charges, and gives any maximum of the density on a bond between two like atoms of a non-metal or metalloid to those atoms.", "Electrons between the atoms, as in an electride, count as an atom's unless the density has a maximum there.", "The values leave out spin–orbit coupling."], "values": {"mean_charges_e": {"Pd": 0.9, "Sb": 1.93, "O": -1.19}, "mean_basin_volumes_Å3": {"Pd": 14.2, "Sb": 21.8, "O": 12.9}}, "structure": {"origin_choice": 2, "cell": {"a": 8.861, "c": 5.578}, "sites": [["Pd", "4c", 0.25, 0.25, 0.0701], ["Sb", "8f", 0.0745, 0.9255, 0.25], ["O", "16g", 0.0595, 0.1223, 0.0713]], "relaxed_in": "r²SCAN", "starting_structure": "a calculated one from the Open Quantum Materials Database"}, "ground_state": {"method": "r²SCAN", "program": "our DFT code", "energy_above_hull_meV_per_atom": 125, "magnetic_order": "none"}, "run_times": {"this_property": ["Our DFT code, r²SCAN single point with Bader charges (28 atoms, 192 k-points): 15 s on 16 vCPUs (AMD EPYC)."]}}